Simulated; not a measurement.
{"formula": "Mg3TeSe2", "space_group": "Cc", "property": "point defect", "of": {"defect": "N on Te's site"}, "method": {"name": "r²SCAN+rVV10 supercell at one k-point, searched from several starting structures in PBEsol, corrected for its size, and set against HSE06's band edges", "program": "VASP 6.6.1, with our DFT code for the band edges and the permittivity, and pydefect 0.10.1 for the correction", "known_error": "Twenty-four acceptors' levels were 0.26 eV from measured ones on average, and mostly too deep, and localised holes were up to 0.8 eV too deep; formation energies were 0.5 eV off for Schottky and Frenkel pairs, nearly all in halides, and a like calculation of neutral oxygen vacancies was 0.8 eV off."}, "notes": ["Charges from +1 to −1 were calculated, in a supercell of 48 atoms whose images lie 11.4 Å apart. There, at one mean-value k-point, away from Γ, VASP relaxed eight defect structures with PBEsol, and then, with r²SCAN+rVV10, the best at each charge that the defect held. A relaxation stops, often at its first step in the second functional, once it is predicted to gain under 4 meV more in the first or 8 meV in the second, and that gain is counted. One that runs out of steps may have up to 50 meV left. The size correction (after Kumagai and Oba) uses a static permittivity of 6.9 to 7.0 by axis.", "N₂ is taken as no richer than at 1000 K and 1 bar, and all else is at 0 K.", "The remaining notes are on the crystal's structure and ground state.", "The gap in r²SCAN+rVV10 is typically 20 to 30% too narrow, by our tests.", "With spin–orbit coupling a gap in r²SCAN+rVV10 is usually too narrow, so it needn't be nearer the real one than the gap without."], "caution": "Some of these results are doubtful; see the notes after them.", "values": {"host_band_gap_eV": 3.24, "stable_charges": [0, -1], "further_charges_may_be_stable": true, "transition_levels": [{"charges": "0/-1", "above_valence_band_eV": 0.75, "below_conduction_band_eV": 2.5, "kind": "hole localised at the defect"}], "formation_energy_with_fermi_level_at_valence_band_top_eV": {"0": 2.52, "-1": 3.27}, "formation_energy_with_fermi_level_in_mid_gap_eV": 1.64, "growth_for_these_energies": {"favours_the_defect": "most", "chemical_potentials_from_elements_at_0_K_eV": {"N": -1.03, "Te": -1.14}, "in_equilibrium_with": ["the phases into which the crystal would decompose, in its place", "N₂ gas at 1000 K and 1 bar", "solid MgTe from the Materials Project", "solid Mg₃N₂ from the Materials Project"]}, "unpaired_electrons": {"0": 1, "-1": 0}, "capture_of_a_carrier": {"charge_before": 0, "captures": "electron", "zero_phonon_line_eV": 2.5, "relaxation_energy_eV": 0.53, "mean_phonon_energy_meV": 24, "huang_rhys_factor": 21.9, "classical_barrier_to_nonradiative_capture_eV": 1.84, "emission_peak_if_radiative_eV": 1.97, "emission_width_at_300_K_eV": 0.4}}, "structure": {"cell": {"a": 7.461, "b": 12.939, "c": 7.452, "beta": 109.3}, "sites": [["Mg", "4a", 0, 0.0824, 0], ["Mg", "4a", 0.0262, 0.239, 0.5018], ["Mg", "4a", 0.031, 0.4057, 0.0222], ["Te", "4a", 0.3934, 0.086, 0.1308], ["Se", "4a", 0.3928, 0.2544, 0.6339], ["Se", "4a", 0.3947, 0.4175, 0.1332]], "relaxed_in": "r²SCAN+rVV10", "starting_structure": "a calculated one from the Alexandria database"}, "ground_state": {"method": "r²SCAN+rVV10", "program": "our DFT code", "energy_above_hull_meV_per_atom": 27, "magnetic_order": "none"}, "notes_on_the_results": {"notes": ["Aligned by the mean electrostatic potential, HSE06's valence-band top lies 0.30 eV below r²SCAN+rVV10's, and its conduction-band bottom 0.01 eV above r²SCAN+rVV10's, whose gap is 2.93 eV with the supercell's settings. These values leave out spin–orbit coupling, which narrows the ground state's gap by 0.13 eV. Unless it is said below, a deep level stays put while those edges move, so its depth changes by that edge's shift.", "At the level (0/−1) the hole is localised on a pair of Te that were 4.33 Å apart. Its energy is taken from the orbital that it empties, in the distorted cell with that orbital filled, since r²SCAN would spread it out, and moves with the valence-band top from r²SCAN to HSE06. It isn't known whether the defect can turn positive, since no starting structure put a second hole into the first one's distortion.", "At a charge of −1, it has 4 Mg at 2.05 Å, where Te had 4 Mg at 2.77 Å, and 4 Mg atoms have moved 0.7 Å towards the defect's site. At a charge of 0 the defect has the localised hole. It is shared by two Te, which close from 4.33 to 3.89 Å and hold 37% and 35% of its orbital.", "These energies put the crystal 27 meV per atom above its competing phases of other formulas, which is within the functional's error, so it is taken as level with them, which narrows the chemical potentials' range or fixes them.", "At a charge of 0 the defect can capture an electron from the conduction-band bottom, which frees 2.50 eV. The atoms then move, by 4.5 amu^½ Å in mass-weighted distance, and give 0.53 eV to phonons, so the emission peaks at 1.97 eV. Of that relaxation, 0.13 eV is the correction for the cell's size, mostly for the ions' polarisation beyond it. The motion and its forces are only those within the cell. By the forces that set off that motion, the phonons' mean energy is 24 meV, and so the Huang–Rhys factor is 22. That makes the band 0.26 eV wide at half its height in the cold, and 0.40 eV at 300 K. The two states' parabolas cross 1.8 eV up, which is the classical barrier to capture without light. Any error in HSE06's gap passes into these energies. Stiff modes rule the phonons' mean energy, so the Huang–Rhys factor is a lower bound. In our tests in GaN, this method's emission peaks were 0.15 to 0.9 eV too low.", "By this method a hole also traps itself in the perfect crystal, by 0.22 eV, so no more than the rest of its depth binds it to the defect.", "Only the nearest neighbours are listed, so longer bonds may be left out. HSE06 often makes so wide a gap too narrow, by a few tenths of an eV or, in the widest, by over 2 eV, so levels may lie further from one edge or both than is given, and one just inside the true gap may be missed. The edges' error also passes into the formation energies of charged states, and of those with a shallow or localised carrier."]}, "run_times": {"this_property": ["Our DFT code, r²SCAN single point, 2 runs (12 atoms): 14 s (3×3×3 k-mesh) and 37 s (5×5×5 k-mesh) on 4 vCPUs (AMD EPYC).", "Our DFT code, r²SCAN single point with band energies (12 atoms, 3×3×3 k-mesh, bands at 77 k-points): 17 s on 16 vCPUs (AMD EPYC).", "Our DFT code, r²SCAN single point with band energies, 2 runs (12 atoms): 19 s (3×3×3 k-mesh, bands at 10 k-points) and 27 s (4×4×4 k-mesh, bands at 4 k-points) on 4 vCPUs (AMD EPYC).", "Our DFT code, HSE06 single point with band energies (12 atoms, 3×3×3 k-mesh, bands at 2 k-points): 2.1 min on 16 vCPUs (AMD EPYC).", "Our DFT code, r²SCAN DFPT Γ-point phonons, permittivity and Born charges with their ground state (12 atoms, 3×3×3 k-mesh, further k-points of its own for the field's response): 74 s on 16 vCPUs (AMD EPYC).", "pydefect, finite-size charge corrections, 16 runs: 2 to 4 s each on 4 vCPUs (AMD EPYC), summing to 43 s.", "Its runs, timed or not, include those on the perfect crystal, and any on an element, but not those behind its hull of competing phases."]}}